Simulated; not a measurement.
{"formula": "Rb2KUSe4", "space_group": "P2/m", "property": "orbital make-up of the electronic states", "method": {"name": "r²SCAN+rVV10, with Löwdin's projections of the states", "program": "our DFT code", "known_error": "In our tests on 61 crystals, our DFT code and VASP agreed within 0.05 eV on a centre and 1 point on a share nine times in ten, but another choice of orbitals often changes a share by 10 to 60% of itself, and typically moves a centre by 0.1 eV, or by 0.3 for an early metal's d and 0.7 for a metal's p."}, "notes": ["Our DFT code projects the states on free atoms' orbitals, made orthogonal by Löwdin's method, and our own script averages over energy, so counts and shares are approximate.", "A shell's centre is the mean energy of the middle 80% of its filled states, over all its element's atoms, and its marks are the means around their 10% and 90% points. Its count includes its share of the bonds, so a formally empty shell has one too.", "Energies are from the valence-band top, and states are counted down to −12 eV, or −17 for Rb 4p, K 3p, U 6d and Se 4p. A shell may have gaps between its marks, so its centre is a mean and needn't be a level. Weight in a distant band can pull a mark far out, and the centre too.", "In reality the 5f states of U are much changed by spin–orbit coupling and by correlation, which are left out, so their figures are only a rough guide.", "The shares of the highest filled and the lowest empty state are means over any states that are degenerate with them. Those within 0.3 eV can differ, since a flatter band nearby can outweigh that state.", "The rest of the states lies in shells that aren't named, such as most elements' outer s, or in no orbital, as between the atoms. Most metals' empty p shells aren't projected on, so their neighbours' counts and shares take in part of that weight.", "The d shell of U is wide enough to take in part of the neighbours' states, so its weight in the filled states can be too high.", "These states are calculated without spin–orbit coupling, which would split Rb 4p and Se 4p.", "The remaining notes are on the crystal's structure and ground state.", "A partly filled 5f shell has several states in r²SCAN, and a calculation can end in one that is up to 0.1 eV per atom above the lowest, with another gap and another ranking of the magnetic orders.", "The ground state's moments on uranium are the spins alone, without the orbital moments that spin–orbit coupling brings. The real moments on uranium, and their order, may be quite different, or they may vanish.", "r²SCAN puts the filled 5f levels of uranium too high and the empty ones too low, so the real gap may be much wider than r²SCAN's.", "With spin–orbit coupling a gap in r²SCAN+rVV10 is usually too narrow, so it needn't be nearer the real one than the gap without.", "r²SCAN+rVV10 can choose the wrong magnetic order, or give one to a crystal that really has none."], "values": {"filled_shells": {"Rb 4p": {"electrons_per_atom": 6.0, "centre_eV": -10.75, "lower_mark_eV": -11.6, "upper_mark_eV": -9.9}, "K 3p": {"electrons_per_atom": 6.0, "centre_eV": -12.79, "lower_mark_eV": -12.9, "upper_mark_eV": -12.3}, "U 6d": {"electrons_per_atom": 2.6, "centre_eV": null, "lower_mark_eV": null, "upper_mark_eV": -1.4}, "U 5f": {"electrons_per_atom": 2.8, "centre_eV": -0.74, "lower_mark_eV": -1.6, "upper_mark_eV": -0.3}, "Se 4p": {"electrons_per_atom": 4.7, "centre_eV": -1.44, "lower_mark_eV": -2.6, "upper_mark_eV": -0.4}}, "shares_within_0.3_eV_of_the_valence_band_top_percent": {"U 5f": 59, "Se 4p": 40, "the rest": 1}, "shares_within_0.3_eV_of_the_conduction_band_bottom_percent": {"U 5f": 82, "Se 4p": 13, "U 6d": 2, "the rest": 3}, "shares_of_the_highest_filled_state_percent": {"Se 4p": 97, "the rest": 2}, "shares_of_the_lowest_empty_state_percent": {"U 5f": 82, "Se 4p": 9, "U 6d": 6, "the rest": 3}}, "structure": {"cell": {"a": 7.863, "b": 4.355, "c": 8.136, "beta": 107.76}, "sites": [["Rb", "1a", 0, 0, 0], ["Rb", "1e", 0.5, 0.5, 0], ["K", "1f", 0, 0.5, 0.5], ["U", "1g", 0.5, 0, 0.5], ["Se", "2m", 0.2873, 0, 0.7001], ["Se", "2n", 0.2996, 0.5, 0.3056]], "relaxed_in": "r²SCAN+rVV10", "starting_structure": "a calculated one from the Alexandria database"}, "ground_state": {"method": "r²SCAN+rVV10", "program": "our DFT code", "energy_above_hull_meV_per_atom": 25, "magnetic_order": "antiferromagnetic"}, "notes_on_the_results": {"notes": ["Part of U 6d lies far down, among the s bands, which pull its lower mark down to −11.8 eV, and can pull its centre too, which comes out at −3.48 eV, so neither is given as a value.", "The highest energy at which Rb 4p holds most of the states is −9.70 eV, and the next band begins 6.50 eV above that. The highest energy at which K 3p holds most of the states is −12.65 eV, and the next band begins 0.15 eV above that."]}, "run_times": {"this_property": ["Our DFT code, r²SCAN+rVV10 single point with density of states (16 atoms, 4×4×4 k-mesh, 392-point k-mesh for the density of states, spin-polarised): 1.9 min on 16 vCPUs (Intel Xeon)."]}}